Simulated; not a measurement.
{"formula": "SrNi6Ga12", "space_group": "R-3m", "property": "relaxed structure and formation energy", "method": {"name": "r²SCAN", "program": "dft", "known_error": "On alloys and other crystals with few anions or none in our tests, it missed measured formation enthalpies by 0.05 eV per atom and volumes by 1.5% on average. Its competing phases and elements may have used any of our builds. Put on one zero, their energies agreed within 0.13 meV per atom in nine of ten, but about one magnetic run in fifty ended in another state."}, "notes": ["A learned potential took the relaxation's first steps, and DFT finished it. No distortion of lower symmetry was looked for, except any that an order of spins or orbitals brings, so the crystal may be unstable against one.", "The hull is built from a list of measured and predicted phases of these elements, in the same method. Most of those were relaxed by a learned potential and then loosely by DFT, which in a few left the potential's cell as it was.", "In our tests the cohesive energies of 22 transition metals missed by 0.4 eV per atom on average, and a compound carries its elements' errors in proportion.", "The states at the Fermi level are averaged over about 0.1 eV.", "A label such as Ga1 counts that element's sites, in the structure's order.", "The formation energy is relative to fcc Sr (ferromagnetic in r²SCAN, unlike the real metal; the moments lower that metal by about 8 meV per Sr atom), ferromagnetic fcc Ni and α-Ga.", "Our list of phases has no other structure of this formula, so none was compared."], "values": {"formation_energy_eV_per_atom": -0.339, "energy_above_hull_meV_per_atom": 108, "cohesive_energy_eV_per_atom": 3.7, "band_gap_eV": 0.0, "states_at_fermi_level_per_eV_per_atom": 0.26, "unenhanced_sommerfeld_coefficient_mJ_per_K2_per_mol_of_atoms": 0.62, "density_g_per_cm3": 7.32, "volume_Å3_per_atom": 15.23, "magnetic_order": "none", "dimensions_of_bonding": 3, "is_polar": false, "nearest_neighbours_Å": {"Ni–Ga": 2.37, "Sr–Ga": 3.22}, "neighbours": {"Sr": "18 Ga (6 at 3.22 and 12 at 3.67 Å) and 6 Ni at 3.71 Å", "Ni": "8 Ga at 2.37 to 2.85 Å, 2 Ni at 2.97 Å and 1 Sr at 3.71 Å", "Ga1": "4 Ni (2 at 2.40 and 2 at 2.55 Å), 7 Ga at 2.53 to 3.23 Å and 2 Sr at 3.67 Å", "Ga2": "4 Ni (1 at 2.37, 2 at 2.45 and 1 at 2.85 Å), 7 Ga at 2.69 to 3.23 Å and 1 Sr at 3.22 Å"}, "lowest_mixture_of_other_formulas": [{"formula": "Ni2Ga3", "space_group": "P-3m1", "share_of_atoms": 0.789, "formation_energy_eV_per_atom": -0.426, "structure_is_from": "the Materials Project"}, {"formula": "SrGa4", "space_group": "I4/mmm", "share_of_atoms": 0.132, "formation_energy_eV_per_atom": -0.479, "structure_is_from": "the Materials Project"}, {"formula": "SrGa2", "space_group": "P6/mmm", "share_of_atoms": 0.079, "formation_energy_eV_per_atom": -0.602, "structure_is_from": "the Materials Project"}], "energy_above_that_mixture_meV_per_atom": 108}, "structure": {"cell": {"a": 10.874, "c": 8.48}, "sites": [["Sr", "3a", 0, 0, 0], ["Ni", "18h", 0.1404, 0.8596, 0.5792], ["Ga", "18g", 0.3836, 0, 0.5], ["Ga", "18h", 0.0868, 0.9132, 0.3266]], "relaxed_in": "r²SCAN", "before_relaxation": {"source": "a calculated one from the Alexandria database", "space_group": "R-3m", "cell": {"a": 11.013, "c": 8.599}, "sites": [["Sr", "3a", 0, 0, 0], ["Ni", "18h", 0.1413, 0.8587, 0.5781], ["Ga", "18g", 0.3841, 0, 0.5], ["Ga", "18h", 0.0862, 0.9138, 0.3267]]}}, "notes_on_the_results": {"notes": ["No lower state came from starting with parallel spins."]}, "run_times": {"relaxation_and_ground_state": ["The learned potential PET-OMat, first guess at the structure, which DFT may not use (19 atoms): 9 s on 4 vCPUs (AMD EPYC).", "r²SCAN single point, 2 runs (19 atoms): 26 s (5×5×5 k-mesh, light settings) and 54 s (54 k-points, spin-polarised) on 4 vCPUs (Intel Xeon).", "r²SCAN single point, 3 runs (19 atoms): from 14 s to 19 s (both of those: 5×5×5 k-mesh, spin-polarised, light settings) on 16 vCPUs (Intel Xeon), summing to 48 s.", "r²SCAN relaxation (19 atoms, 175 k-points, 5 steps): 21 s on 16 vCPUs (Intel Xeon).", "r²SCAN single point with band energies (19 atoms, 176 k-points, bands at 94 k-points): 34 s on 16 vCPUs (Intel Xeon).", "Together these used 33 vCPU-minutes."]}}